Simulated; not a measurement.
{"formula": "DyAl3Cl12", "space_group": "P3_112", "property": "point defect", "of": {"defect": "Eu on Dy's site"}, "method": {"name": "r²SCAN+rVV10 supercell at one k-point, searched from several starting structures in PBEsol, corrected for its size, and set against HSE06's band edges", "program": "VASP 6.6.1, with our DFT code for the band edges and the permittivity, and pydefect 0.10.1 for the correction", "known_error": "Levels of a 4f shell weren't checked against measurement, but in r²SCAN Eu's lay 1.1 and 2.9 eV nearer the valence band, in two crystals, than an empirical model of spectra puts them; formation energies were 0.5 eV off for Schottky and Frenkel pairs, nearly all in halides, and a like calculation of neutral oxygen vacancies was 0.8 eV off."}, "notes": ["Where Eu has a partly filled d or f shell, its levels are less sure, since r²SCAN misplaces such a shell. Spin–orbit coupling is left out, though it is strong in the f shell of Eu.", "Each charge's spin was set by Hund's rule. An electron that might trap itself beside it wasn't sought. Only the nearest neighbours are listed, so longer bonds may be left out.", "The remaining notes are on the crystal's structure and ground state.", "Dy is calculated as trivalent, with its 4f electrons held in the core, so their moment and levels are left out. Its PAW file is pslibrary's, regenerated with an added f projector that was set by agreement with VASP.", "The gap in r²SCAN+rVV10 is usually too narrow, but the 4f levels that are left out, above all Pr's and Tb's, can really lie inside a wide gap, and make the real one narrower still."], "caution": "Some of these results are doubtful; see the notes after them.", "values": {"stable_charges": null, "transition_levels": null, "formation_energy_with_fermi_level_at_valence_band_top_eV": null, "formation_energy_with_fermi_level_in_mid_gap_eV": null}, "structure": {"cell": {"a": 10.331, "c": 15.305}, "sites": [["Dy", "3a", 0.1689, 0.8311, "1/3"], ["Al", "3b", 0.9286, 0.0714, "5/6"], ["Al", "6c", 0.0305, 0.4434, 0.2653], ["Cl", "6c", 0.0092, 0.1754, 0.5147], ["Cl", "6c", 0.0208, 0.4775, 0.6087], ["Cl", "6c", 0.1589, 0.3401, 0.2846], ["Cl", "6c", 0.1616, 0.5028, 0.8041], ["Cl", "6c", 0.2796, 0.1297, 0.3849], ["Cl", "6c", 0.5007, 0.1808, 0.8753]], "relaxed_in": "r²SCAN+rVV10", "starting_structure": "a measured one from the Crystallography Open Database"}, "ground_state": {"method": "r²SCAN+rVV10", "program": "our DFT code", "energy_above_hull_meV_per_atom": 39, "magnetic_order_without_4f_moments": "none"}, "notes_on_the_results": {"notes": ["Charges from +2 to −2 were calculated, in a supercell of 48 atoms whose images lie 10.3 Å apart. There, at one mean-value k-point, away from Γ, VASP relaxed 18 defect structures with PBEsol, and then, with r²SCAN+rVV10, the best at each charge that the defect held. A relaxation stops, often at its first step in the second functional, once it is predicted to gain under 4 meV more in the first or 8 meV in the second, and that gain is counted. One that runs out of steps may have up to 50 meV left. The size correction (after Kumagai and Oba) uses a static permittivity taken as 3.9. In our DFT code's perturbation theory with r²SCAN a polar vibration is too near zero in frequency to fix the permittivity, and that vibration is taken as real and very soft.", "The band edges are HSE06's, by our DFT code, 5.7 eV apart. Aligned by the mean electrostatic potential, HSE06's valence-band top lies 0.61 eV below r²SCAN+rVV10's, and its conduction-band bottom 0.33 eV above r²SCAN+rVV10's, whose gap is 4.76 eV with the supercell's settings. The 4f electrons of Dy are held in the core, so any band edge, level or trapping that they would bring is left out. Unless it is said below, a deep level stays put while those edges move, so its depth changes by that edge's shift.", "The defect's levels aren't settled, since at a charge of +2 a run didn't finish or didn't settle.", "The study goes on without counting those runs of the defect, so none of the numbers below is settled. That leaves no calculated state at a charge of +2, though one there may be stable. It may lie far lower, so any formation energy below may be far too high, and any charge beyond those that were calculated is a guess. As the Fermi level rises through the gap, the defect's charge goes from 0 to −1. (0/−1) lies 2.49 eV above the valence-band top and 3.22 eV below the conduction-band bottom.", "At a charge of 0, with six unpaired electrons and 96% of the atoms' spin on one Eu, it has 8 Cl at 2.81 to 2.92 Å, where Dy had 8 Cl at 2.72 to 2.86 Å. At a charge of −1, with seven unpaired electrons and 99% of the atoms' spin on one Eu, it has 8 Cl at 2.86 to 3.02 Å, where Dy had 8 Cl at 2.72 to 2.86 Å.", "Formation energy, not settled: 0.08 eV with the Fermi level in mid-gap (0.45 eV at the valence-band top and −2.77 eV at the conduction-band bottom), under the conditions of growth that favour the defect most, with chemical potentials, counted from the elements at 0 K, of −6.48 eV for Eu and −7.27 eV for Dy, in equilibrium with Cl₂ gas at 1000 K and 1 bar, solid DyCl₃ from the Materials Project and solid Eu₂Cl₅ (structure by analogy). Where the energy is below zero, the defect would form until it had moved the Fermi level. The competing phases have Dy only as trivalent, so a real phase with another valence could raise the defect's least cost. These energies put the crystal 39 meV per atom above its competing phases of other formulas, so it is taken as level with them, which narrows the chemical potentials' range or fixes them.", "At a charge of 0 the defect can capture an electron from the conduction-band bottom, which frees 3.22 eV. Its luminescence isn't settled, since its levels aren't, so these numbers are only for information. The atoms then move, by 2.9 amu^½ Å in mass-weighted distance, and give 0.43 eV to phonons, so the emission peaks at 2.79 eV. Of that relaxation, 0.22 eV is the correction for the cell's size, mostly for the ions' polarisation beyond it. The motion and its forces are only those within the cell. By the forces that set off that motion, the phonons' mean energy is 34 meV, and so the Huang–Rhys factor is 12. That makes the band 0.28 eV wide at half its height in the cold, and 0.37 eV at 300 K. The two states' parabolas cross 4.6 eV up, which is the classical barrier to capture without light. Any error in HSE06's gap passes into these energies.", "The remaining notes are on the crystal's structure and ground state.", "Its volume ends 5% smaller than in the measured structure from which it began. The calculation leaves out thermal and zero-point expansion."]}, "run_times": {"this_property": ["Our DFT code, r²SCAN single point (48 atoms, 12 k-points): 48 s on 4 vCPUs (AMD EPYC).", "Our DFT code, r²SCAN single point (48 atoms, 48 k-points): 26 s on 16 vCPUs (AMD EPYC).", "Our DFT code, r²SCAN single point with band energies, 3 runs (48 atoms): from 18 s (12 k-points, bands at 3 k-points) to 33 s (12 k-points, bands at 18 k-points) on 16 vCPUs (AMD EPYC), summing to 70 s.", "Our DFT code, HSE06 single point (48 atoms, 3 k-points): 2.0 min on 32 vCPUs (AMD EPYC).", "Our DFT code, r²SCAN DFPT Γ-point phonons, permittivity and Born charges with their ground state (48 atoms, 12 k-points): 90 min on 16 vCPUs (AMD EPYC).", "pydefect, finite-size charge corrections, 18 runs: 1 to 2 s each on 4 vCPUs (AMD EPYC), summing to 35 s.", "Its runs, timed or not, include those on the perfect crystal, and any on an element, but not those behind its hull of competing phases."]}}